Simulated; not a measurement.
{"formula": "Ni21Sb2P6", "space_group": "Fm-3m", "property": "electric field gradients and quadrupole couplings", "method": {"name": "r²SCAN", "program": "our DFT code", "known_error": "In our tests on 74 crystals, 83 quadrupole couplings of various elements lay typically 10% from the measured ones, and within 25% four times in five, though small ones can be far off."}, "notes": ["The gradients are for atoms at rest. Vzz is the tensor's principal value of largest size. A coupling is the size of eQVzz/h, for the isotope's tabulated quadrupole moment Q (Stone, IAEA, INDC(NDS)-0833, 2021). A site's number counts its element's sites in the structure's order.", "Spin–orbit coupling is left out, which can move the gradients at and beside Sb. In our tests it moved some heavy elements' by next to nothing, and Bi's in Bi₂Se₃ by over half."], "caution": "Some of these results are doubtful; see the notes after them.", "structure": {"cell": {"a": 11.018}, "sites": [["Ni", "4a", 0, 0, 0], ["Ni", "32f", 0.3825, 0.3825, 0.3825], ["Ni", "48h", 0, 0.1739, 0.1739], ["Sb", "8c", 0.25, 0.25, 0.25], ["P", "24e", 0.2623, 0, 0]], "relaxed_in": "r²SCAN", "starting_structure": "a calculated one from the Alexandria database"}, "values": {"sites": {"Ni1": {"Vzz_1e21_V_per_m2": 0.0}, "Ni2": {"Vzz_1e21_V_per_m2": -1.04, "asymmetry": 0.0, "Vzz_axis": "along ⟨111⟩ (towards a neighbouring Sb)", "isotope": "61Ni", "quadrupole_coupling_size_MHz": 4.08, "highest_NQR_line_MHz": 2.04}, "Ni3": {"Vzz_1e21_V_per_m2": 5.71, "asymmetry": 0.08, "Vzz_axis": "along ⟨110⟩", "isotope": "61Ni", "quadrupole_coupling_size_MHz": 22.3, "highest_NQR_line_MHz": 11.2}, "Sb": {"Vzz_1e21_V_per_m2": 0.0}, "P": {"Vzz_1e21_V_per_m2": 1.79, "asymmetry": 0.0}}}, "ground_state": {"method": "r²SCAN", "program": "our DFT code", "energy_above_hull_meV_per_atom": 20, "magnetic_order": "none"}, "notes_on_the_results": {"notes": ["By Löwdin's projections, Ni2's d orbitals hold 8.93 electrons, and dxy + dx²−y² − (dxz + dyz)/2 − dz² is −0.12, with z along the axis of Vzz; Ni3's d orbitals hold 8.95 electrons, and dxy + dx²−y² − (dxz + dyz)/2 − dz² is +0.26, with z along the axis of Vzz. These counts move charge from anions to cations, so they compare only between sites with like neighbours, and to about 0.03 electron. A positive imbalance makes Vzz more positive, but uneven p orbitals, which aren't counted, often outweigh it.", "The gradient at Ni2 and Ni3 is less sure than the known error says. In our repeats of gradients over 0.3 × 10²¹ V/m² that passed our other checks, our DFT code's and VASP's sizes differed by over a quarter at 17 of 48 sites of Ni and 12 of 44 of Ir, against 4% of all others.", "At P, a coarser mesh of k-points may change the gradient by up to a quarter, or by 0.04 × 10²¹ V/m² where it is small."]}, "run_times": {"this_property": ["Our DFT code, r²SCAN single point with electric field gradients (29 atoms, 7×7×7 k-mesh): 21 s on 16 vCPUs (Intel Xeon).", "Our DFT code, r²SCAN single point with electric field gradients (29 atoms, 6×6×6 k-mesh): 52 s on 4 vCPUs (Intel Xeon).", "Our DFT code, r²SCAN single point (29 atoms, 7×7×7 k-mesh): 30 s on 16 vCPUs (Intel Xeon).", "Together these used 17 vCPU-minutes."]}}